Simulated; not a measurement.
{"material": "P6₃/mmc V₂AlC(0001) on P6/mmm SrAg₅(0001)", "family": "joints between two conductors", "design": {"substrate": "SrAg5", "film": "V2AlC", "fit": 1}, "method": "One abrupt interface between two stoichiometric slabs in vacuum, at 0 K, with the film strained to the substrate. Indices are on the axes of each space group's standard setting. Each crystal was relaxed beforehand in r²SCAN+rVV10 in VASP. The learned potential PET-MAD ranked its faces and endings, and with D3 chose the arrangement, and but for magnetic metals and some other magnets set the film's thinning and inner displacements and each slab's far face, which DFT holds as they are. r²SCAN+rVV10 in our DFT code (PAW, 480 eV, dipole correction) relaxed up to 6 Å on each side of the interface, and the same atoms of each slab alone, for up to three pairs of endings. The values are those of the pair with the highest work of separation less the cost of its two cuts, which is the potential's less what the bare slabs gain in DFT.", "check_against_measurements": {"summary": "The works were compared with published values for 30 pairs. The 6 pairs of solid elements, whose values rest on estimated surface energies, were 0.27 J/m² off (root mean square), but the 24 of a metal on a carbide, nitride or boride, mostly measured as liquid drops and then raised by 28% (the median by which the solid metals' calculated surface energies exceed their liquids' measured surface tensions), were 1.3 J/m² too high on average, and their differences hardly beat predicting none (1.15 against 1.26 J/m²). The work functions of 41 faces, nearly all of elements, were 0.31 eV off, and 0.11 eV too low on average. Works between other compounds, and the distance, are unchecked. About a fifth of the library was added after this comparison: most of its magnets, ordered alloys and semimetals, every crystal of over 24 atoms, and those with Pr, Nd or a noble gas.", "properties": {"work of separation": {"bar": "missed, with an error in a change of 1.18 J/m², against a bar of 0.45 and 1.44 for predicting no change", "least_change_taken_as_resolved": "1.45 J/m²"}, "contact potential": {"bar": "missed, with an error in a change of 0.41 eV, against a bar of 0.30 and 0.82 for predicting no change", "least_change_taken_as_resolved": "0.45 eV"}}}, "warnings": ["Nothing tests how far the two crystals would react in time, or whether this interface could be grown. Other faces, endings or oxygen contents can give very different values."], "substrate": {"formula": "SrAg5", "space_group": "P6/mmm", "lattice_lengths_A": [5.697, 5.697, 4.548], "face": "(0001)", "cells_in_the_ending": 1, "outer_planes_before_relaxing": "Ag₃, SrAg₂ at 2.3 Å", "on_the_relaxed_bare_face": "each element's outermost atom lies at a depth of 0.0 Å for Ag and 2.1 Å for Sr", "bare_work_function_eV": 4.18}, "film": {"formula": "V2AlC", "space_group": "P6_3/mmc", "lattice_lengths_A": [2.88, 2.88, 13.097], "face": "(0001)", "cells_in_the_ending": 1, "outer_planes_before_relaxing": "V, C at 1.1 Å, V at 2.3 Å", "on_the_relaxed_bare_face": "each element's outermost atom lies at a depth of 0.0 Å for V, 1.1 Å for C and 4.4 Å for Al", "note": "The lattice lengths are the unstrained crystal's, and the bare levels the strained film's.", "bare_work_function_eV": 4.95}, "fit": "4 cells of V₂AlC(0001) on 1 of SrAg₅(0001), with [2-1-10] along [11-20], in 28.1 Å² and 50 atoms; the film is strained by −1.1% and −1.1% in the plane and +0.6% along its normal", "values": {"work_of_separation_J_per_m2": 3.14, "shortest_distance_across_A": 2.78, "contact_potential_eV": 0.77}, "standard_errors": {}, "definitions": {"work_of_separation_J_per_m2": "The energy to part the interface into two relaxed slabs, with the film still strained.", "shortest_distance_across_A": "The shortest distance between an atom of the substrate and one of the film.", "contact_potential_eV": "The film's work function less the substrate's, on the bare faces that join."}, "search": ["the learned potential PET-MAD, with D3's dispersion, relaxed 32 placings of 4 pairs of endings, and has a work of separation of 3.50 J/m² for this one", "SrAg₅ ends, before relaxing and in one cell of its face, in Ag₃, SrAg₂ at 2.3 Å", "V₂AlC ends, before relaxing and in one cell of its face, in V, C at 1.1 Å, V at 2.3 Å"], "other_endings": ["in the same DFT with SrAg₅ ending in SrAg₂, Ag₃ at 2.3 Å, which ranks 0.33 J/m² behind: contact potential +1.26 eV and work of separation 2.80 J/m², with a bare work function of 3.68 eV for SrAg₅ and V–Ag nearest across (its joined cell's furthest atom, of Sr, moved 0.47 Å)", "in the same DFT with V₂AlC ending in Al, V at 2.1 Å, which ranks 0.52 J/m² behind: contact potential +0.08 eV and work of separation 2.57 J/m², with a bare work function of 4.25 eV for V₂AlC and Al–Ag nearest across (its joined cell's furthest atom, of Sr, moved 0.28 Å)"], "bonding": "shortest distance across 2.78 Å (V–Ag, the film's atom first); contacts within 1.17 times their covalent radii and 0.7 Å of both atoms' shortest: V–Ag 32.0 per nm² at 2.78–2.81 Å", "structure": {"cell_A": [[5.697, 0.0, 0.0], [-2.848, 4.934, 0.0], [0.0, 0.0, 38.4]], "symbols": "Sr Ag Ag Ag Ag Ag Sr Ag Ag Ag Ag Ag Sr Ag Ag Ag Ag Ag Al V C V Al V C V Al V C V Al V C V Al V C V Al V C V Al V C V Al V C V", "substrate_atoms": 18, "positions_from_the_learned_potential_A": [[0.0, 0.0, 7.09], [-0.0, 3.29, 6.85], [2.85, 1.65, 6.86], [4.27, 2.47, 9.16], [-0.0, 4.93, 9.16], [1.42, 2.47, 9.16], [0.0, 0.0, 11.45], [-0.0, 3.29, 11.45], [2.85, 1.64, 11.45], [4.27, 2.46, 13.71], [0.01, 4.93, 13.71], [1.42, 2.46, 13.71], [2.84, 4.92, 16.51], [-0.0, 3.28, 15.96], [2.84, 1.64, 15.94], [4.26, 2.45, 18.23], [-0.01, 4.93, 18.23], [1.43, 2.45, 18.23], [1.41, 2.46, 31.55], [-0.02, 1.63, 29.34], [-0.02, 3.28, 28.2], [1.41, 2.45, 27.06], [-0.02, 1.63, 24.9], [1.4, 2.46, 22.74], [-0.02, 3.28, 21.56], [-0.02, 1.61, 20.48], [4.26, 2.46, 31.55], [2.83, 1.63, 29.34], [2.83, 3.28, 28.2], [4.26, 2.45, 27.06], [2.83, 1.63, 24.9], [4.26, 2.46, 22.74], [2.83, 3.28, 21.61], [2.83, 1.63, 20.48], [-0.02, 4.92, 31.55], [-1.44, 4.1, 29.34], [1.41, 0.81, 28.2], [-0.02, 4.92, 27.06], [-1.44, 4.1, 24.9], [-0.02, 4.92, 22.74], [1.41, 0.81, 21.61], [-1.47, 4.11, 20.48], [2.83, 4.92, 31.55], [1.41, 4.1, 29.34], [4.26, 0.81, 28.2], [2.83, 4.92, 27.06], [1.41, 4.1, 24.9], [2.83, 4.92, 22.74], [4.25, 0.81, 21.61], [1.43, 4.11, 20.48]], "relaxed_positions_A": [[0.0, 0.0, 7.09], [-0.0, 3.29, 6.85], [2.85, 1.65, 6.86], [4.27, 2.47, 9.16], [-0.0, 4.93, 9.16], [1.42, 2.47, 9.16], [0.0, 0.0, 11.45], [0.0, 3.29, 11.45], [2.85, 1.64, 11.45], [4.27, 2.47, 13.72], [-0.0, 4.93, 13.72], [1.42, 2.47, 13.71], [2.84, 4.93, 16.36], [-0.0, 3.28, 15.98], [2.84, 1.64, 15.96], [4.26, 2.45, 18.26], [-0.0, 4.94, 18.26], [1.43, 2.45, 18.26], [1.41, 2.46, 31.58], [-0.01, 1.64, 29.37], [-0.01, 3.28, 28.23], [1.41, 2.46, 27.09], [-0.01, 1.64, 24.93], [1.41, 2.46, 22.76], [-0.01, 3.28, 21.59], [-0.01, 1.61, 20.52], [4.26, 2.46, 31.58], [2.84, 1.64, 29.37], [2.83, 3.28, 28.23], [4.26, 2.46, 27.09], [2.83, 1.64, 24.93], [4.26, 2.46, 22.76], [2.84, 3.28, 21.63], [2.84, 1.64, 20.51], [-0.01, 4.93, 31.58], [-1.44, 4.11, 29.37], [1.41, 0.82, 28.23], [-0.01, 4.93, 27.09], [-1.44, 4.1, 24.93], [-0.02, 4.92, 22.76], [1.41, 0.81, 21.63], [-1.46, 4.12, 20.52], [2.84, 4.93, 31.58], [1.41, 4.11, 29.37], [4.26, 0.82, 28.23], [2.84, 4.93, 27.09], [1.41, 4.1, 24.93], [2.83, 4.93, 22.77], [4.26, 0.82, 21.63], [1.43, 4.11, 20.52]], "largest_force_eV_per_A": 0.068}, "run_times": ["structure search with the learned potential PET-MAD and D3 (50 atoms): 132 s on 16 vCPUs (AMD EPYC).", "r²SCAN+rVV10 relaxation of a slab in our DFT code, 7 runs (18 to 50 atoms): 19 to 213 s each on 16 vCPUs (AMD EPYC, Intel Xeon).", "r²SCAN+rVV10 single point of a slab in our DFT code, 7 runs (18 to 50 atoms): 33 to 194 s each on 16 vCPUs (AMD EPYC, Intel Xeon)."]}